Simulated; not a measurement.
{"formula": "C10H16O10Zn", "space_group": "P-1", "property": "refractive index and optical absorption", "method": {"name": "r²SCAN+rVV10 by independent particles, moved to HSE06's gap, without excitons, local fields, phonons or spin–orbit coupling", "program": "dft", "known_error": "In our tests on 54 crystals with direct gaps over 1.2 eV, it missed the refractive index measured below the gap by 3% on average, while Abbe numbers were about a quarter too high, and absorption near the edge was often only half the measured."}, "notes": ["Local fields would lower the index and the absorption most for light polarised perpendicular to its chains.", "Coordinates of k are in the reciprocal axes of the conventional cell.", "The remaining notes are on the crystal's structure and ground state.", "The gap in r²SCAN+rVV10 is typically 20 to 30% too narrow, by our tests."], "values": {"refractive_index_at_long_wavelengths": 1.68, "electronic_permittivity": 2.82, "refractive_index_at_589_nm": 1.71, "refractive_index_at_589_nm_by_polarisation": {"at 49° from a": 1.51, "at 36° from c": 1.79, "at 42° from a": 1.82}, "birefringence_at_long_wavelengths": 0.281, "birefringence_at_589_nm": 0.308, "abbe_number": 30, "onset_of_direct_absorption_at_1_per_μm_eV": 4.25, "onset_above_band_gap_eV": 0.07, "onset_of_direct_absorption_at_10_per_μm_eV": 4.4, "direct_absorption_at_589_nm_per_μm": 0, "efficiency_of_an_ideal_solar_cell_0.5_μm_thick_by_direct_absorption_percent": 0.0}, "structure": {"cell": {"a": 4.831, "b": 5.537, "c": 11.753, "alpha": 93.95, "beta": 94.43, "gamma": 94.96}, "sites": [["Zn", "1a", 0, 0, 0], ["H", "2i", 0.0392, 0.7013, 0.6462], ["H", "2i", 0.1596, 0.6877, 0.8426], ["H", "2i", 0.2181, 0.362, 0.9251], ["H", "2i", 0.278, 0.727, 0.3897], ["H", "2i", 0.3322, 0.3678, 0.5101], ["H", "2i", 0.3812, 0.9192, 0.8428], ["H", "2i", 0.4484, 0.2875, 0.0196], ["H", "2i", 0.4934, 0.5658, 0.3001], ["C", "2i", 0.0217, 0.8325, 0.5821], ["C", "2i", 0.1891, 0.2057, 0.5063], ["C", "2i", 0.1831, 0.7494, 0.2105], ["C", "2i", 0.2121, 0.038, 0.5891], ["C", "2i", 0.391, 0.7343, 0.3127], ["O", "2i", 0.0366, 0.3913, 0.7951], ["O", "2i", 0.2634, 0.8229, 0.8903], ["O", "2i", 0.2469, 0.9006, 0.1393], ["O", "2i", 0.2531, 0.3177, 1.0047], ["O", "2i", 0.411, 0.0599, 0.6789]], "relaxed_in": "r²SCAN+rVV10", "starting_structure": "a measured one from the Crystallography Open Database"}, "ground_state": {"method": "r²SCAN+rVV10", "program": "dft", "energy_above_hull_meV_per_atom": 148, "magnetic_order": "none"}, "notes_on_the_results": {"notes": ["Every transition is moved up by 0.85 eV, which makes the least direct gap 4.25 eV, as in HSE06. The band gap in HSE06 is 4.18 eV, and without phonons nothing is absorbed between the two.", "The transition across r²SCAN+rVV10's least direct gap, at the zone-boundary point k = (0.5, 0, −0.5), is weak: its Kane energy 2|p|²/m is 0.86 eV, as a mean over polarisations. The first transition at that point whose mean Kane energy is 1 eV or more lies 1.40 eV higher.", "Some polarisation reaches 1 per μm at 4.25 eV, and at 5.63 eV all of them do, a spread of 1.38 eV. The first polarisation lies at 42° from b and the last at 48° from c, 28° apart. In between, the strongest absorption falls back to 0.02 per μm, at 5.12 eV.", "Up to 11 eV, the mean ε₂, smoothed, has 5 peaks, of which the lowest in energy and the most prominent are 1.1 at 4.5 eV, 1.8 at 5.7 eV, 2.5 at 6.1 eV and 2.5 at 7.7 eV.", "The onsets share the error of HSE06's gap. In our tests on crystals other than halides to which it gave 4 to 6 eV, HSE06 missed 14 measured band gaps by 0.4 eV on average, nearly always too narrow, and 28 edges of absorption by as much, either way.", "The remaining notes are on the crystal's structure and ground state.", "Its volume ends 7% smaller than in the measured structure from which it began. The calculation leaves out thermal and zero-point expansion."]}, "run_times": {"this_property": ["HSE06 single point with band energies (37 atoms, 24 k-points, bands at 5 k-points): 31 s on 16 vCPUs (AMD EPYC).", "r²SCAN+rVV10 single point with independent-particle optics, 2 runs (37 atoms, 60 k-points): 23 s (1 k-point for the optics, 50 empty bands) and 3.0 min (82 empty bands) on 16 vCPUs.", "Together these used 62 vCPU-minutes."]}}